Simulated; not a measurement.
{"formula": "NaMoO(PO4)", "space_group": "C2/c", "property": "band gap", "method": {"name": "HSE06, without phonons or spin–orbit coupling", "program": "dft", "known_error": "In our one test on a magnet of a 4d or 5d metal HSE06's gap was about 2 eV wider than the measured one, and in 44 magnetic insulators of 3d metals it missed by 0.7 eV on average."}, "notes": ["Whether the gap is direct is judged in the zone of the magnetic cell, which is twice as large as the crystal's primitive cell and folds its bands.", "An atomic sphere holds only a third to three quarters of a 4d or 5d ion's spin.", "The remaining notes are on the crystal's structure and ground state.", "The gap in r²SCAN+U may be too narrow, but a U on Mo or W can also open a gap in a crystal that is really a metal.", "r²SCAN+U can choose the wrong magnetic order, or give one to a crystal that really has none."], "caution": "Some of these results are doubtful; see the notes after them.", "structure": {"cell": {"a": 6.71, "b": 8.644, "c": 7.256, "beta": 114.96}, "sites": [["Na", "4e", 0, 0.3313, 0.25], ["Mo", "4a", 0, 0, 0], ["P", "4e", 0, 0.6796, 0.25], ["O", "4e", 0, 0.0668, 0.25], ["O", "8f", 0.1021, 0.2201, 0.6357], ["O", "8f", 0.1754, 0.428, 0.9023]], "relaxed_in": "r²SCAN+U (U = 2.7 eV on Mo)", "starting_structure": "a calculated one from the Alexandria database"}, "values": {"band_gap_eV": 0.83, "gap_type": "direct", "least_direct_gap_eV": 0.83, "sizes_of_the_largest_moments_within_atomic_spheres_μB": {"Mo": 1.05}}, "ground_state": {"method": "r²SCAN+U", "program": "dft", "energy_above_hull_meV_per_atom": 0, "band_gap_eV": 0.67, "magnetic_order": "antiferromagnetic"}, "notes_on_the_results": {"notes": ["HSE06 can hold up moments and open a false gap in a compound of a 4d or 5d metal that is really a metal, as many ruthenates and molybdates are."]}, "run_times": {"this_property": ["HSE06 single point with band energies, 2 runs (32 atoms, 3×3×3 k-mesh, bands at 10 k-points, spin-polarised): 96 s to 1.9 min each on 16 vCPUs (Intel Xeon).", "PBEsol+U single point, 2 runs (32 atoms, 8 k-points, spin-polarised): 9 to 16 s each on 4 vCPUs (Intel Xeon).", "PBEsol+U search for the lowest filling of the orbitals (32 atoms, 8 k-points, spin-polarised, light settings): 3.2 min on 4 vCPUs (Intel Xeon).", "Together these used 70 vCPU-minutes."]}}